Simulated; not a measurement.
{"formula": "PtTeS", "space_group": "P3m1", "property": "electric field gradients and quadrupole couplings", "method": {"name": "r²SCAN+rVV10", "program": "dft", "known_error": "In our tests on 74 crystals, 83 quadrupole couplings of various elements lay typically 10% from the measured ones, and within 25% four times in five, though small ones can be far off."}, "notes": ["The gradients are for atoms at rest. Vzz is the tensor's principal value of largest size. A coupling is the size of eQVzz/h, for the isotope's tabulated quadrupole moment Q (Stone, IAEA, INDC(NDS)-0833, 2021).", "Spin–orbit coupling is left out, which can move the gradients at and beside Pt and Te. In our tests it moved some heavy elements' by next to nothing, and Bi's in Bi₂Se₃ by over half."], "caution": "Some of these results are doubtful; see the notes after them.", "values": {"sites": {"Pt": {"Vzz_1e21_V_per_m2": null}, "Te": {"Vzz_1e21_V_per_m2": -10.6, "asymmetry": 0.0}, "S": {"Vzz_1e21_V_per_m2": -2.33, "asymmetry": 0.0, "Vzz_axis": "along c", "isotope": "33S", "quadrupole_coupling_size_MHz": 3.91, "highest_NQR_line_MHz": 1.95}}}, "structure": {"cell": {"a": 3.827, "c": 4.959}, "sites": [["Pt", "1a", 0, 0, 0], ["Te", "1b", "1/3", "2/3", 0.2857], ["S", "1c", "2/3", "1/3", 0.7638]], "relaxed_in": "r²SCAN+rVV10", "starting_structure": "a calculated one from the Alexandria database"}, "ground_state": {"method": "r²SCAN+rVV10", "program": "dft", "energy_above_hull_meV_per_atom": 54, "magnetic_order": "none"}, "notes_on_the_results": {"notes": ["In 10²¹ V/m², Vzz comes out as +9.14 (asymmetry 0.00) at Pt. That isn't given as a value, since it's what is left of large parts that cancel, on which our codes have disagreed.", "By Löwdin's projections, S's p orbital along the axis of Vzz holds 1.55 electrons, and the two across it 1.51 each on average. These counts move charge from anions to cations, so they compare only between sites with like neighbours, and to about 0.03 electron. In our tests an imbalance of under 0.2 electron followed the gradient poorly.", "At Te, a coarser mesh of k-points may change the gradient by up to a quarter, or by 0.04 × 10²¹ V/m² where it is small."]}, "run_times": {"this_property": ["r²SCAN+rVV10 single point with electric field gradients (3 atoms, 18,000 k-points): 17 s on 16 vCPUs (AMD EPYC).", "r²SCAN+rVV10 single point with electric field gradients (3 atoms, 6,174 k-points): 32 s on 4 vCPUs (AMD EPYC).", "r²SCAN+rVV10 single point (3 atoms, 3,888 k-points): 25 s on 4 vCPUs (AMD EPYC).", "Together these used 8.3 vCPU-minutes."]}}